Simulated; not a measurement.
{"material": "amorphous Al₆₂Si₃₈ oxynitride with 12% N", "family": "silicate glasses and oxynitrides", "design": {"base": "Si", "second": "Al", "second_percent": 62, "third": null, "third_percent": 0, "fourth": null, "fourth_percent": 0, "nitrogen": 12}, "nominal_atomic_percent": {"Al": 23.9, "N": 7.37, "O": 54.08, "Si": 14.65}, "method": "One cell of this glass, which learned potentials quenched from the melt and DFT then relaxed. One cell's values scatter about the glass's. Springs kept the hot anions from pairing. So fast a quench leaves more disorder than a real glass has, and the composition may really crystallise or unmix. VASP then calculated the cells in r²SCAN+rVV10 at one k-point, without spin. A cell counts as relaxed if no force is over 0.15 eV/Å. A learned potential proposes how the ions follow a strain or a field, and directions in which it slides are pinned. That can leave one cell's modulus a fifth too high. The moduli are Voigt's averages, an upper bound. Neighbours are counted within 1.32 times the cation's usual distance to its three nearest anions, and their means are over the cations. The mean bond length averages each kind of bond's median. The formation energy is from the elements' crystals and molecules, whose runs had their own cutoff and k-meshes, with no correction. The electrons' responses are plain r²SCAN's. The spectrum is of independent electrons on a finer mesh, with the empty bands raised by HSE06's shift. Tauc's line is fitted where α is 30,000 to 200,000 per cm, and no gap is given where it ends well below the cells' lowest transitions. The index is at 633 nm, from ε∞ in a finite field, with that spectrum's dispersion.", "check_against_measurements": {"summary": "Against measurements on dense films and bulk glasses of oxides and oxynitrides, this method's mean error, and its root-mean-square error in a change, were: density 1% low and 5% (45 cases); Young's modulus 18% low and 21% (29 cases); index 1% high and 3% (34 cases); dielectric constant κ 3% low and 37% (76 cases); Tauc gap 13% low and 23% (31 cases, and 1 with no value). Over amorphous materials of all sorts, they were 1% high and 2% for 50 bond lengths, and 1% high and 13% for 53 coordination numbers. No formation energy or thermal conductivity was compared.", "properties": {"density": {"bar": "met", "least_change_taken_as_resolved": "12%"}, "Young's modulus": {"bar": "missed, with an error in a change of 21% (23% among films), against a bar of 11% and 64% for predicting no change", "least_change_taken_as_resolved": "26%"}, "refractive index": {"bar": "missed, with an error in a change of 4.1% among films, against a bar of 3.5% and 19% for predicting no change", "least_change_taken_as_resolved": "7%"}, "dielectric constant κ": {"bar": "missed, with an error in a change of 37% (45% among films), against a bar of 15% and 90% for predicting no change", "least_change_taken_as_resolved": "45%"}, "Tauc gap": {"bar": "missed, with an error in a change of 23%, against a bar of 9% and 39% for predicting no change", "least_change_taken_as_resolved": "26%"}, "mean bond length": {"bar": "missed, with an error in a change of 2.7% among films, against a bar of 2% and 22% for predicting no change", "least_change_taken_as_resolved": "4%"}, "mean coordination number": {"bar": "missed, with an error in a change of 13% (15% among films), against a bar of 10% and 69% for predicting no change", "least_change_taken_as_resolved": "17%"}}}, "atoms_in_the_cell": {"Al": 23, "N": 7, "O": 52, "Si": 14}, "density_g_per_cm3": 2.639, "youngs_modulus_gpa": 115.359, "mean_coordination": 4.243, "mean_bond_length_angstrom": 1.748, "formation_energy_ev_per_atom": -2.85, "static_dielectric_constant": 5.983, "refractive_index": 1.608, "tauc_gap_ev": 5.777, "bulk_modulus_gpa": 86.829, "shear_modulus_gpa": 45.113, "electronic_dielectric_constant": 2.546, "hse06_gap_between_levels_at_gamma_ev": 4.993, "failures": [], "structure_from_the_learned_potential": {"cubic_cell_side_angstrom": 10.702, "positions_angstrom": {"Al": [[2.567, 3.558, 10.354], [6.495, 1.9, 2.477], [3.893, 6.904, 7.283], [0.72, 5.414, 2.805], [9.323, 1.409, 5.968], [9.17, 0.201, 3.008], [10.033, 9.23, 4.951], [6.521, 0.49, 4.734], [8.563, 8.375, 7.677], [4.028, 5.192, 1.974], [6.814, 6.851, 9.017], [5.925, 5.947, 4.108], [2.778, 5.045, 4.657], [5.776, 9.646, 7.81], [4.514, 2.049, 0.705], [7.743, 3.203, 4.693], [4.997, 3.525, 5.115], [5.922, 9.995, 2.324], [7.424, 2.622, 10.124], [2.712, 8.835, 9.909], [1.334, 6.65, 9.515], [10.472, 4.13, 10.597], [10.348, 9.174, 10.29]], "N": [[3.651, 4.341, 9.11], [10.572, 0.284, 10.251], [3.021, 7.188, 8.959], [4.673, 0.623, 1.823], [7.36, 0.365, 2.938], [10.106, 1.478, 2.024], [5.327, 5.994, 8.397]], "O": [[9.729, 0.283, 4.722], [0.855, 4.781, 4.522], [6.157, 8.544, 1.47], [0.123, 6.767, 8.308], [4.047, 6.151, 0.494], [9.877, 1.07, 7.539], [9.306, 8.436, 0.723], [9.901, 5.102, 6.547], [2.589, 10.215, 8.875], [3.078, 1.669, 7.41], [1.006, 9.041, 5.097], [2.466, 5.499, 2.85], [7.01, 6.518, 10.685], [7.609, 1.662, 5.634], [3.645, 3.556, 1.189], [10.66, 6.9, 2.543], [6.265, 2.452, 0.81], [8.002, 3.065, 2.901], [6.206, 10.081, 6.143], [0.983, 2.998, 6.461], [3.38, 9.273, 0.725], [1.977, 0.792, 1.269], [0.919, 2.723, 10.677], [5.07, 0.267, 8.625], [9.667, 4.509, 9.103], [6.448, 3.588, 9.102], [4.487, 4.835, 3.978], [9.419, 9.475, 8.756], [8.072, 1.161, 9.431], [3.518, 9.394, 5.477], [8.031, 6.969, 2.448], [8.327, 6.592, 8.072], [3.156, 3.219, 5.171], [10.409, 4.234, 1.905], [1.288, 5.128, 10.446], [5.209, 3.61, 6.816], [9.53, 3.062, 5.13], [6.809, 4.631, 4.89], [5.759, 5.982, 2.316], [8.836, 3.268, 0.39], [3.494, 1.849, 9.97], [6.976, 8.585, 8.511], [9.526, 9.121, 3.189], [1.081, 8.213, 10.323], [8.946, 8.561, 6.056], [5.602, 7.463, 4.825], [5.415, 9.864, 4.002], [5.785, 2.228, 4.133], [3.101, 6.044, 6.026], [4.843, 8.349, 7.045], [2.546, 9.916, 3.144], [1.967, 0.837, 5.178]], "Si": [[9.405, 7.807, 2.185], [0.016, 4.037, 5.698], [9.456, 0.482, 8.975], [9.327, 2.967, 1.936], [2.325, 2.126, 6.074], [5.087, 8.918, 5.371], [3.159, 10.473, 1.762], [2.244, 9.972, 4.723], [3.542, 0.781, 8.696], [4.018, 5.936, 9.619], [9.697, 5.678, 8.036], [0.547, 1.255, 0.717], [5.195, 4.203, 8.297], [6.705, 7.052, 1.454]]}}, "structure_relaxed_by_dft": {"cubic_cell_side_angstrom": 10.694, "positions_angstrom": {"Al": [[2.561, 3.556, 10.354], [6.479, 1.899, 2.472], [3.894, 6.895, 7.275], [0.728, 5.406, 2.792], [9.316, 1.416, 5.97], [9.162, 0.21, 3.009], [10.021, 9.232, 4.951], [6.521, 0.485, 4.734], [8.552, 8.367, 7.675], [4.038, 5.183, 1.977], [6.813, 6.833, 9.01], [5.931, 5.945, 4.107], [2.778, 5.043, 4.64], [5.777, 9.638, 7.813], [4.502, 2.041, 0.706], [7.723, 3.194, 4.688], [4.992, 3.529, 5.108], [5.924, 9.985, 2.325], [7.41, 2.62, 10.119], [2.702, 8.833, 9.889], [1.332, 6.65, 9.515], [10.463, 4.129, 10.585], [10.338, 9.165, 10.279]], "N": [[3.647, 4.331, 9.11], [10.566, 0.283, 10.251], [3.02, 7.183, 8.953], [4.671, 0.619, 1.826], [7.353, 0.368, 2.938], [10.104, 1.488, 2.034], [5.32, 5.988, 8.385]], "O": [[9.725, 0.293, 4.723], [0.861, 4.772, 4.507], [6.151, 8.532, 1.466], [0.118, 6.771, 8.309], [4.06, 6.138, 0.496], [9.862, 1.081, 7.543], [9.306, 8.41, 0.719], [9.904, 5.113, 6.53], [2.575, 10.207, 8.85], [3.082, 1.667, 7.39], [1.002, 9.04, 5.108], [2.471, 5.493, 2.838], [7.034, 6.504, 10.678], [7.604, 1.656, 5.632], [3.644, 3.549, 1.192], [10.659, 6.897, 2.562], [6.254, 2.439, 0.803], [7.987, 3.066, 2.897], [6.204, 10.08, 6.147], [0.982, 3.0, 6.459], [3.374, 9.27, 0.709], [1.975, 0.789, 1.285], [0.918, 2.724, 10.677], [5.061, 0.266, 8.625], [9.661, 4.498, 9.087], [6.45, 3.588, 9.088], [4.49, 4.836, 3.963], [9.409, 9.469, 8.749], [8.053, 1.149, 9.44], [3.521, 9.421, 5.49], [8.031, 6.967, 2.461], [8.319, 6.583, 8.058], [3.156, 3.219, 5.153], [10.389, 4.246, 1.896], [1.284, 5.128, 10.44], [5.2, 3.603, 6.808], [9.514, 3.067, 5.124], [6.804, 4.633, 4.896], [5.767, 5.967, 2.314], [8.827, 3.257, 0.383], [3.48, 1.842, 9.964], [6.969, 8.572, 8.519], [9.521, 9.123, 3.188], [1.081, 8.211, 10.32], [8.923, 8.565, 6.05], [5.6, 7.458, 4.823], [5.417, 9.855, 4.002], [5.785, 2.236, 4.129], [3.105, 6.037, 6.016], [4.842, 8.344, 7.043], [2.554, 9.878, 3.141], [1.961, 0.846, 5.151]], "Si": [[9.407, 7.804, 2.193], [0.015, 4.035, 5.682], [9.447, 0.481, 8.981], [9.313, 2.969, 1.934], [2.322, 2.128, 6.057], [5.083, 8.916, 5.374], [3.162, 10.461, 1.764], [2.24, 9.966, 4.72], [3.531, 0.782, 8.684], [4.013, 5.929, 9.613], [9.692, 5.675, 8.024], [0.546, 1.256, 0.728], [5.186, 4.199, 8.289], [6.711, 7.039, 1.454]]}}, "run_times": ["melt and quench on the learned potential PET-MAD-S 1.6 (with VASP's single points, to correct its pressure), 6 runs (96 to 101 atoms): 6,275 to 7,413 s each on 4 vCPUs (AMD EPYC).", "r²SCAN+rVV10 relaxation in VASP, 6 runs (96 to 101 atoms): 145 to 464 s each on 16 vCPUs (AMD EPYC, Intel Xeon).", "r²SCAN response to a field in VASP, 4 runs (96 to 101 atoms): 623 to 1,029 s each on 16 vCPUs (AMD EPYC).", "r²SCAN+rVV10 force constants in VASP, 4 runs (96 to 101 atoms): 347 to 610 s each on 16 vCPUs (AMD EPYC, Intel Xeon).", "r²SCAN+rVV10 elastic constants in VASP, 6 runs (96 to 101 atoms): 498 to 995 s each on 16 vCPUs (AMD EPYC, Intel Xeon).", "HSE06 levels in VASP, 4 runs (96 to 101 atoms): 78 to 165 s each on 16 vCPUs (AMD EPYC, Intel Xeon).", "r²SCAN optical spectrum in VASP, 4 runs (96 to 101 atoms): 408 to 548 s each on 16 vCPUs (AMD EPYC)."]}